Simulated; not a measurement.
{"formula": "LiBr·H2O", "space_group": "Cmcm", "property": "barrier to an ion's migration", "of": {"ion": "Li", "charge": 1, "mechanism": "interstitial", "path": "the easiest that leads in all three directions"}, "method": {"name": "r²SCAN in a supercell, on paths from nudged elastic bands in the learned potential PET-MAD", "program": "The DFT code, with UPET 0.3.1 and ASE 3.30 for the paths", "known_error": "For insulators' own interstitials we have compared only four barriers with measurements, and plain r²SCAN was 0.2 to 0.4 eV too low for F in three fluorites, and 0.06 for Ag in AgBr."}, "notes": ["The barrier is the least energy, above the lowest form of one isolated interstitial, at which the hops that were found join into one network in three directions. The energy to make the interstitial, its binding to other defects, and zero-point motion are left out.", "The supercell has 80 atoms and repeats every 11.2 Å, with the crystal's lattice held. The interstitial is made by adding Li⁺, against a uniform background charge, so no polaron goes with it.", "The potential's own figures, the hops' lengths and the size corrections come from structures that the learned potential PET-MAD relaxed and DFT didn't. The potential was trained on r²SCAN, and has no notion of charge.", "Each energy has its own size correction, for the strain between the defect and its periodic copies, which the potential finds in a cell of 320 atoms.", "The search follows a limited number of forms and hops, and can miss a lower path.", "Fixed settings of the search for hops, unless a run says otherwise: BFGS relaxes the defect's forms to 0.015 eV/Å or for 150 steps, whichever comes first. Each hop is first relaxed halfway along, in up to 5 of the roomiest ways past the atoms in between. Only hops that may bear on a barrier, and a few more, get a band, by one of those ways. Another way gets one only if its middle lies below that band's top, so a lower way can be missed. A band starts with 5 to 9 images between its ends, and has springs of 1 eV/Å² and the improved tangent. FIRE moves it to 0.3 eV/Å or for 25 steps, and then, with its top image climbing and looser limits for the others, to 0.04 eV/Å or for 80 steps. A band that passes a resting place is split there. A top image that hasn't settled is then moved on its own, by BFGS. A hop is given up if its ends relax to other places, if over 0.12 eV/Å is left on its top image, or if an atom jumps over 2.2 Å between images. In a larger cell BFGS relaxes each form and saddle to 0.01 eV/Å or for 110 steps, with a saddle kept from moving along its unstable mode, or along its band if none is found. It counts as lost there if its fastest atom's distance to one of its 4 nearest neighbours changes by over 0.3 Å. Any band still running 120 minutes into the search is stopped, and so is any relaxation at 180 minutes.", "Fixed settings of the denser bands in PET-MAD: up to 12 hops that still have no saddle, and may decide the easiest path or the barrier that was asked for, get such bands from two starts, and keep the lower. Those have 7 to 35 images between their ends, whatever number the run has set, and springs of 5 eV/Å². FIRE moves them whole for up to 250 steps, and only then do their top images climb, by BFGS. They are given up 220 minutes into the search, and in this potential the search's other two limits on time are 180 minutes longer than usual.", "Fixed settings of DFT's correction of a hop: it takes up to 10 quasi-Newton steps, which start from the potential's force constants and move no atom over 0.2 Å. They end once the next is predicted to change the energy by under 0.02 eV, or 0.06 after the last that is allowed, and that change is added. A saddle whose first forces reach 0.15 eV/Å (rms) is also tested by a step off it, if any step is left.", "The remaining notes are on the crystal's structure and ground state.", "The gap in r²SCAN is typically 20 to 30% too narrow, by our tests."], "caution": "Some of these results are doubtful; see the notes after them.", "structure": {"cell": {"a": 8.062, "b": 7.97, "c": 7.898}, "sites": [["Li", "4a", 0, 0, 0], ["Li", "4c", 0, 0.3068, 0.25], ["O", "8f", 0, 0.2573, -0.0013], ["H", "16h", 0.0946, 0.3056, 0.5614], ["Br", "8g", 0.2432, 0.0258, 0.25]], "relaxed_in": "r²SCAN", "starting_structure": "a measured one from the Crystallography Open Database"}, "values": {"barrier_in_all_three_directions_eV": 0.28, "hops_calculated_in_DFT": [{"between": "form A and form A", "atoms_move_by_Å": [2.63, 2.63], "saddle_above_the_lowest_form_eV": 0.28}, {"between": "form A and form C", "length_Å": 2.81, "saddle_above_the_lowest_form_eV": 0.28}], "energy_above_the_lowest_form_eV": {"form A": 0.0, "form B": 0.04, "form C": 0.21}, "neighbours_of_the_moving_ion": {"at_the_limiting_saddle": "1 O at 1.90 Å and 2 Br at 2.37 to 2.40 Å", "nearest_other_atom_there": "H at 2.19 Å", "nearest_O_there_had_they_not_moved": "1.74 Å"}, "size_correction_in_the_barrier_eV": -0.01, "by_the_learned_potential_alone": {"barrier_in_all_three_directions_eV": 0.35, "energies_along_the_limiting_hop_without_size_correction_eV": [0.0, 0.07, 0.21, 0.33, 0.27, 0.22, 0.14], "limiting_hop_bows_by_Å": 0.4}}, "ground_state": {"method": "r²SCAN", "program": "dft", "energy_above_hull_meV_per_atom": 0, "magnetic_order": "none"}, "notes_on_the_results": {"notes": ["As the potential relaxes it, without DFT, the interstitial can rest in several forms. Form A is at (0.00, 0.22, 0.75), with 2 O at 2.05 Å, 4 Br at 2.59 to 2.94 Å, 4 H at 2.28 Å and 2 Li at 2.87 Å. Form B, which is as low, is at (0.00, 0.50, 0.00), with 2 O at 2.04 Å, 4 Br at 2.76 Å, 4 H at 2.33 Å and 2 Li at 2.75 Å. Form C, which is 0.17 eV higher, is at (0.25, 0.25, 0.00), with 2 O at 2.08 Å, 4 Br at 2.69 to 2.78 Å and 3 H at 2.40 to 2.79 Å (2 atoms of H have moved up to 1.6 Å).", "On the potential's interstitial and saddle, r²SCAN found forces of 0.08 eV/Å (rms). Relaxing them in r²SCAN moved atoms by up to 0.11 Å. That took 1 step for the interstitial and 1 step for the saddle.", "Of 17 candidate hops, the potential has a finished band for 10. The search dropped 3 of the 17 beforehand, for lying over about 5 eV halfway or for sliding to another resting place. With no correction for the cell's size, it has the limiting hop's top at 0.33 eV. The lowest hops that this calculation left to the potential are one from form B to form B, in which 2 atoms move, but not in step, by 2.51 and 2.50 Å, with its top at 0.44 eV; one from form B to form C, in which 2 atoms move, but not in step, by 2.85 and 2.50 Å, at 0.47 eV; one from form A to form B, of 2.99 Å, at 0.54 eV. Those with no finished band include one from form A to form C, in which 2 atoms move, by 2.83 and 2.63 Å, whose roughly relaxed middle lies at 0.60 eV.", "The easiest path takes 0.28 eV, by a calculation that rests partly on structures which only the potential relaxed.", "In the supercell the potential has 0.33 eV for the saddle that limits its own easiest path, and on the same structures, with no atom moved, a second potential, PET-OMat, has 0.26 eV."]}, "run_times": {"this_property": ["The learned potential PET-MAD, relaxations and nudged elastic bands for an interstitial's hops, then single points of the smaller cell in PET-OMat (81 atoms, at least 10 paths, minima and saddles relaxed again with 321 atoms): 67 min on 16 vCPUs (Intel Xeon).", "The learned potential PET-MAD, finite-difference Hessian to precondition DFT's steps, 5 runs (81 atoms): 74 s to 1.8 min each on 4 vCPUs (AMD EPYC), summing to 8.3 min.", "r²SCAN single point, 10 runs (81 atoms, 1 k-point, charged cell): 10 to 18 s each on 4 vCPUs (AMD EPYC), summing to 2.3 min.", "Together these used 19 vCPU-hours."]}}